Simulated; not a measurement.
{"formula": "Cu2ZnSiS4", "space_group": "Pc", "property": "point defect", "of": {"defect": "interstitial H"}, "method": {"name": "r²SCAN supercell at one k-point, searched from several starting structures in PBEsol, corrected for its size, and set against HSE06's band edges", "program": "VASP 6.6.1, with our DFT code for the band edges and the permittivity, and pydefect 0.10.1 for the correction", "known_error": "Hydrogen's levels were 0.07 eV from measured ones on average in eight semiconductors, though in wide gaps it came out deep where a shallow state is also seen; formation energies were 0.5 eV off for Schottky and Frenkel pairs, nearly all in halides, and a like calculation of neutral oxygen vacancies was 0.8 eV off."}, "notes": ["Charges from +1 to −1 were calculated, in a supercell of 64 atoms whose images lie 11.5 Å apart. There, at one mean-value k-point, away from Γ, VASP relaxed twelve defect structures with PBEsol, and then, with r²SCAN, the best at each charge that the defect held. A relaxation stops, often at its first step in the second functional, once it is predicted to gain under 4 meV more in the first or 8 meV in the second, and that gain is counted. One that runs out of steps may have up to 50 meV left. The size correction (after Kumagai and Oba) uses a static permittivity of 8.5 to 9.0 by axis.", "H₂ is taken as no richer than at 1000 K and 1 bar, and all else is at 0 K. Steam and hydrogen's other gaseous compounds are counted only as solids at 0 K, so in a crystal that hydrogen reduces easily the true formation energy is higher.", "Only its likeliest places were calculated, so a lower one may have been missed. Only the nearest neighbours are listed, so longer bonds may be left out. HSE06 often makes so wide a gap too narrow, by a few tenths of an eV or, in the widest, by over 2 eV, so levels may lie further from one edge or both than is given, and one just inside the true gap may be missed. The edges' error also passes into the formation energies of charged states, and of those with a shallow or localised carrier.", "The remaining notes are on the crystal's structure and ground state.", "r²SCAN puts Cu's and Ag's filled d levels too high, so such a compound's gap is typically 0.6 to 1.1 eV too narrow, and can close."], "structure": {"cell": {"a": 6.112, "b": 6.368, "c": 9.575, "beta": 129.64}, "sites": [["Cu", "2a", 0, 0.1542, 0], ["Cu", "2a", 0.2458, 0.329, 0.7508], ["Zn", "2a", 0.747, 0.3254, 0.2467], ["Si", "2a", 0.5033, 0.1732, 0.499], ["S", "2a", 0.1566, 0.175, 0.5034], ["S", "2a", 0.3762, 0.3297, 0.2586], ["S", "2a", 0.6209, 0.1424, 0.9947], ["S", "2a", 0.8625, 0.3263, 0.7397]], "relaxed_in": "r²SCAN", "starting_structure": "a calculated one from the Materials Project"}, "values": {"host_band_gap_eV": 3.05, "stable_charges": [1, -1], "transition_levels": [{"charges": "+1/-1", "above_valence_band_eV": 1.31, "below_conduction_band_eV": 1.74}], "formation_energy_with_fermi_level_at_valence_band_top_eV": {"+1": 0.76, "0": 2.29, "-1": 3.39}, "formation_energy_with_fermi_level_in_mid_gap_eV": 1.86, "growth_for_these_energies": {"favours_the_defect": "most", "chemical_potentials_from_elements_at_0_K_eV": {"H": -0.71}, "in_equilibrium_with": ["H₂ gas at 1000 K and 1 bar"]}, "capture_of_a_carrier": {"charge_before": 0, "captures": "hole", "zero_phonon_line_eV": 1.53, "relaxation_energy_eV": 1.02, "mean_phonon_energy_meV": null, "huang_rhys_factor": null, "classical_barrier_to_nonradiative_capture_eV": null, "emission_peak_if_radiative_eV": null, "emission_width_at_300_K_eV": null}}, "ground_state": {"method": "r²SCAN", "program": "our DFT code", "energy_above_hull_meV_per_atom": 0, "magnetic_order": "none"}, "notes_on_the_results": {"notes": ["Aligned by the mean electrostatic potential, HSE06's valence-band top lies 0.75 eV below r²SCAN's, and its conduction-band bottom 0.15 eV above r²SCAN's, whose gap is 2.15 eV with the supercell's settings. Unless it is said below, a deep level stays put while those edges move, so its depth changes by that edge's shift.", "The level (+1/−1) takes more than one electron at once (negative U), and there the charge 0 lies 0.22 eV higher.", "At a charge of +1, it has 1 S at 1.39 Å, and one Cu atom has moved 0.7 Å away from it. At a charge of −1, it has 1 Si at 1.49 Å.", "At a charge of 0 the defect can capture a hole from the valence-band top, which frees 1.53 eV. The atoms then rearrange, by 8.5 amu^½ Å in mass-weighted distance, and give 1.02 eV to phonons, so the emission peaks at 0.51 eV. An atom moves by 1.5 Å or more, so that distance is too long if a like site lies nearer. By the forces that set off that motion, the phonons' mean energy is 10 meV, and so the Huang–Rhys factor is 107. That makes the band 0.23 eV wide at half its height in the cold, and 0.54 eV at 300 K. The two states' parabolas cross 0.06 eV up, which is the classical barrier to capture without light. Any error in HSE06's gap passes into these energies. This capture is at the level (+1/0), 1.53 eV above the valence-band top and 1.52 eV below the conduction-band bottom. That isn't among the levels above, since the state at a charge of 0 misses being stable by 0.22 eV where it comes nearest. In that state, with one unpaired electron, it has 1 Si at 1.70 Å and 1 Cu at 1.83 Å. One pair of parabolas doesn't describe so long a move, so the phonons' energy, the Huang–Rhys factor and the barrier can't be trusted. By these energies so much of what the capture frees goes to phonons that it would hardly give light, so its peak and width are only for information. In our tests in GaN, this method's emission peaks were 0.15 to 0.9 eV too low."]}, "run_times": {"this_property": ["Our DFT code, r²SCAN single point (16 atoms, 36 k-points): 18 s on 4 vCPUs (Intel Xeon Platinum 8488C).", "Our DFT code, HSE06 single point with band energies (16 atoms, 36 k-points, bands at 3 k-points): 1.7 min on 16 vCPUs (AMD EPYC).", "Our DFT code, r²SCAN single point with band energies (16 atoms, 64 k-points, bands at 4 k-points): 24 s on 4 vCPUs (AMD EPYC).", "Our DFT code, r²SCAN DFPT Γ-point phonons, permittivity and Born charges with their ground state (16 atoms, 54 k-points, further k-points of its own for the field's response): 7.7 min on 4 vCPUs (Intel Xeon Platinum 8259CL).", "pydefect, finite-size charge corrections, 21 runs: 2 to 3 s each on 4 vCPUs (AMD EPYC), summing to 47 s.", "Its runs, timed or not, include those on the perfect crystal, and any on an element, but not those behind its hull of competing phases."]}}